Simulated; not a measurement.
{"formula": "ScIrGa4Al", "space_group": "P4/mmm", "property": "Mössbauer parameters", "of": {"nucleus": "193Ir"}, "method": {"name": "r²SCAN", "program": "dft", "known_error": "These runs use's own PAW data, which differ from the ground state's."}, "notes": ["Spin–orbit coupling is left out, which can move the gradients at and beside Ir. In our tests it moved some heavy elements' by next to nothing, and Bi's in Bi₂Se₃ by over half."], "structure": {"cell": {"a": 4.237, "c": 6.621}, "sites": [["Sc", "1a", 0, 0, 0], ["Ir", "1b", 0, 0, 0.5], ["Ga", "4i", 0, 0.5, 0.2927], ["Al", "1c", 0.5, 0.5, 0]], "relaxed_in": "r²SCAN", "starting_structure": "a calculated one from the Open Quantum Materials Database"}, "values": {"sites": {"Ir": {"isomer_shift_mm_per_s": -0.1, "quadrupole_splitting_mm_per_s": 0.84, "Vzz_1e21_V_per_m2": 5.47, "asymmetry": 0, "Vzz_axis": "along c"}}}, "ground_state": {"method": "r²SCAN", "program": "dft", "energy_above_hull_meV_per_atom": 64, "magnetic_order": "none"}, "notes_on_the_results": {"notes": ["The parameters are for atoms at rest. Velocities are for the γ ray of 73 keV. The splitting has the sign of eQVzz, for the ground level's tabulated quadrupole moment Q of +751 mb (Stone, IAEA, INDC(NDS)-0833, 2021).", "By Löwdin's projections in the DFT code, Ir's d orbitals hold 8.15 electrons, and dxy + dx²−y² − (dxz + dyz)/2 − dz² is −0.02, with z along the axis of Vzz. These counts move charge from anions to cations, so they compare only between sites with like neighbours, and to about 0.03 electron. A positive imbalance makes Vzz more positive, but uneven p orbitals, which aren't counted, often outweigh it.", "The isomer shift is against Ir metal, from the density at the nucleus by a straight line that is fitted to the measured shifts of 7 sites. So few sites make the known error itself unsure, and five of them are complex ions, which we calculated in salts of our own choice."]}, "run_times": {"this_property": ["r²SCAN single point with electric field gradients (7 atoms, 3,388 k-points): 65 s on 4 vCPUs (Intel Xeon).", "r²SCAN single point with electric field gradients on a coarser k-mesh as a check (7 atoms, 1,536 k-points): 54 s on 4 vCPUs (Intel Xeon).", "r²SCAN single point (7 atoms, 720 k-points): 9 s on 4 vCPUs (AMD EPYC).", "Together these used 8.5 vCPU-minutes."]}}